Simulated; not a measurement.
{"fragment": "CH2N", "formula": "CH2N", "face": "NiSi(010)", "about": "Part of a network of reactions for the thermal atomic layer deposition of NiSi on itself. The slab was cut from the crystal at rev-vdW-DF2's lattice (a = 5.156, b = 3.364, c = 5.600 Å), and is 6.7 Å thick, with its lowest 40% of atoms held and Ni and Si outermost. In rev-vdW-DF2 its surface energy is 16% above that of the lowest face that was tried, (111), at chemical potentials midway between those of the film's equilibria with its two neighbouring solids. In rev-vdW-DF2's tests of this slab with Cl, CO and an adatom, a finer k-mesh than the energies' moved an energy of adsorption by up to 0.01 eV (0.9%), a wider cell (where the site was the same) by 0.05 eV (3.9%), and more held layers by 0.03 eV (2.3%), where the percentages are of those energies' mean size. Large adsorbates in the wide cell also shift the top atoms sideways, by up to 0.5 Å, which those tests don't cover. ", "method": "Plane-wave PAW DFT. rev-vdW-DF2 made the structures and vibrations, from starts that learned potentials proposed, and r²SCAN+rVV10, optB88-vdW and RPBE are single points on those structures. optB88-vdW is close kin to rev-vdW-DF2, so their agreement shows little, and RPBE has no dispersion, so it binds large fragments too weakly. A star marks what is adsorbed. Each fragment is alone in its cell on a clean face, where a film that grows is crowded and rough. Energies are electronic, with no zero-point energy unless they say so. The slab is Ni40Si40, with its lowest 32 atoms held, in a cell of 1.16 nm² by 22.5 Å, with a dipole correction. Its k-mesh is 2×2 shifted for structures and 3×3 shifted for energies, which are extrapolated from a Gaussian smearing of 0.2 eV. Each energy had a search for lower electronic states. rev-vdW-DF2's also tested for a magnet, and the other methods have spin only where it found one. Free molecules and solids were relaxed in rev-vdW-DF2 too, in cells and meshes of their own, and each method has one cutoff for them and the slab. Atoms count as bonded within 1.22 times the sum of their covalent radii plus 0.1 Å, and hollows of different stacking aren't told apart. Wavenumbers are with the slab held still, so by the reduced mass the stretch of a bond to one of its atoms is too low, by up to about half where that atom is much the lighter.", "search": "The learned potential PET-MAD relaxed 40 starts, which were made by docking it at random sites. It then tried 16 changes to the lowest. Another learned potential relaxed 96 more starts. DFT relaxed 5 of the proposed structures.", "known_errors": ["Against 9 binding energies of H, O and small molecules on Ru, Rh and Ir, derived from measurements, the mean absolute error was 0.33 eV (29% of the mean size) in rev-vdW-DF2, 0.49 (43%) in r²SCAN+rVV10, 0.33 (29%) in optB88-vdW and 0.29 (25%) in RPBE. In rev-vdW-DF2, all of them were too strong. RPBE's error is mostly that of NH₃ and two alkanes, which it binds too weakly or not at all. In rev-vdW-DF2, 7 differences between them of over 0.2 eV (0.61 on average) were 25% off, and 100% had the right sign. So rev-vdW-DF2 missed our pass mark (0.2 eV and 25%, with differences under 50% off and 85% right in sign). Trends between faces are barely tested. No measured case had a halogen, a precursor or a large ligand, or was on Mo or a compound.", "A random 75 early fragments were searched again, about three times as hard and from another seed. In rev-vdW-DF2 that found a state over 0.1 eV lower (3% of a mean formation energy) in 6 of them, by at most 0.8 eV. The larger ones among them had had about 50 to 65 starts on PET-MAD, where later ones have 112."], "formation_energy_eV": {"reaction": "CH4(g) + NH3(g) → CH2N* + 2.5 H2(g)", "rev-vdW-DF2": 0.89, "r²SCAN+rVV10": 0.94, "optB88-vdW": 0.83, "RPBE": 1.65, "range": "0.82 eV, 76% of their mean size (0.11 eV without RPBE)", "signs": "agree"}, "in_rev-vdW-DF2": {"bonded": "C to 1 Si; N to 1 Ni and 1 Si", "bonds_to_the_slab_Å": {"C1–Si(s)": [1.94], "N4–Si(s)": [1.7], "N4–Ni(s)": [1.92]}, "own_bonds_Å": {"C1–H2": 1.1, "C1–H3": 1.1, "C1–N4": 1.43}, "bader_charge_e": -1.63, "bader_charges_e": {"C1": -0.23, "H2": 0.04, "H3": 0.03, "N4": -1.47}, "work_function_eV": {"clean": 5.01, "with_it": 4.82}, "d_band_centre_of_the_bonded_atoms_when_clean_eV": -1.77, "largest_move_of_a_slab_atom_Å": 0.22, "poses_and_their_eV_above_it_on_the_structures_mesh": [["C to 1 Si; N to 1 Ni and 1 Si", 0.0], ["C to 1 Ni; N to 1 Ni and 2 Si", 0.04], ["C to 1 Si; N to 1 Ni and 2 Si", 0.07], ["C to 1 Ni; N to 2 Ni and 1 Si", 0.33]], "structure_Å": "C1 0.00 0.00 1.61; H2 0.68 -0.59 2.25; H3 -0.39 0.86 2.18; N4 -1.05 -0.80 1.06; Si(s) 1.00 0.62 0.06; Si(s) -1.13 -2.21 0.12; Ni(s) -2.59 -0.31 0.01"}, "run_times": ["a search for a fragment's poses with the learned potential PET-MAD (84 atoms): 181 s on 16 vCPUs (AMD EPYC).", "relaxations with a learned potential, and not DFT (84 atoms): 15 s on one shared H100.", "rev-vdW-DF2 relaxation of a slab, 6 runs (80 to 84 atoms): 40 to 181 s each on 16 vCPUs (AMD EPYC, Intel Xeon).", "rev-vdW-DF2 single point on a slab, with a search for lower electronic states, 4 runs (80 to 84 atoms): 25 to 322 s each on 16 vCPUs (AMD EPYC, Intel Xeon).", "r²SCAN+rVV10 single point on a slab, with a search for lower electronic states, 2 runs (80 to 84 atoms): 243 to 323 s each on 16 vCPUs (Intel Xeon).", "optB88-vdW single point on a slab, with a search for lower electronic states, 2 runs (80 to 84 atoms): 46 to 48 s each on 16 vCPUs (AMD EPYC, Intel Xeon).", "RPBE single point on a slab, with a search for lower electronic states, 2 runs (80 to 84 atoms): 28 to 76 s each on 16 vCPUs (AMD EPYC, Intel Xeon).", "rev-vdW-DF2 force constants of an adsorbate by finite differences in the DFT code (84 atoms): 417 s on 16 vCPUs (Intel Xeon)."]}